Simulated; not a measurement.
{"formula": "Y3ScMg", "space_group": "C2/m", "property": "Bader charges", "method": {"name": "r²SCAN, with Bader's analysis of the density", "program": "our DFT code", "known_error": "In our tests on over 100 crystals, our DFT code's and VASP's mean charges of an element differed by 0.01 e in the median, and by about 0.3 e at most, in perchlorates, where our DFT code's match a calculation with all the electrons."}, "notes": ["Sites are numbered by element in the order of the structure's list, and are given only where an element's atoms differ by 0.05 e or more.", "A Bader charge is not an oxidation state: in a salt it's usually smaller, and in an alloy it also counts how the atoms share the space.", "Our own script averages the atoms' charges, and gives any maximum of the density on a bond between two like atoms of a non-metal or metalloid to those atoms.", "The remaining notes are on the crystal's structure and ground state.", "r²SCAN can give a metal moments that are too large, or that the real one lacks, and can choose the wrong order."], "caution": "Some of these results are doubtful; see the notes after them.", "structure": {"cell": {"a": 12.807, "b": 3.549, "c": 14.023, "beta": 110.61}, "sites": [["Y", "4i", 0.0118, 0, 0.3833], ["Y", "4i", 0.1211, 0, 0.9773], ["Y", "4i", 0.3856, 0, 0.794], ["Sc", "4i", 0.2906, 0, 0.4214], ["Mg", "4i", 0.3316, 0, 0.2017]], "relaxed_in": "r²SCAN", "starting_structure": "a calculated one from the Alexandria database"}, "values": {"mean_charges_e": null}, "ground_state": {"method": "r²SCAN", "program": "our DFT code", "energy_above_hull_meV_per_atom": 60, "magnetic_order": "antiferromagnetic"}, "notes_on_the_results": {"notes": ["A run for this analysis departs from the ground state's: a moment differs by 0.76 μB. So one of the two isn't converged, or they are in different states. For that reason its figures, which follow, don't count as the crystal's values.", "Bader charges, in e, as each element's mean: Y +0.49 and Mg −1.19.", "The density has maxima away from the nuclei, whose 0.42 electrons per formula unit belong to no atom.", "Some are so faint that a small change of the density could remove them. Sc has +0.12 e with them and about −0.13 without, so its charge is not settled.", "Where an element's atoms differ, their charges by site are: Y1 +0.55, Y2 +0.33 and Y3 +0.60.", "The atoms' regions have mean volumes, in Å³, of: Y 28.2, Sc 26.7 and Mg 34.0. They leave out 3% of the cell, where the density is under 0.001 electrons per bohr³ or belongs to no atom."]}, "run_times": {"this_property": ["Our DFT code, r²SCAN single point with Bader charges (20 atoms, 196 k-points, spin-polarised): 19 min on 32 vCPUs (AMD EPYC)."]}}